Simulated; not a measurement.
{"formula": "Ca5Au2Sb", "space_group": "I4/mcm", "property": "magnetic ground state among collinear orders", "method": {"name": "r²SCAN", "program": "dft", "known_error": "On metals with no moment on V to Ni or in an f shell in our tests, it told rightly whether a magnet has a net moment or is an antiferromagnet in 4 of 7, gave moments to 7 of 18 that have no magnetic order, and made weak magnets' moments several times too large. Its competing phases and elements may have used any of our builds. Put on one zero, their energies agreed within 0.13 meV per atom in nine of ten, but about one magnetic run in fifty ended in another state."}, "notes": ["The values with spin–orbit coupling rest on a further run, with no atom moved and the spins started along c. All the others leave it out.", "The polarisation is averaged over about 0.1 eV."], "caution": "Some of these results are doubtful; see the notes after them.", "values": {"magnetic_order": "ferromagnetic", "kind_of_order_is_decided_in_this_method": true, "net_moment_μB_per_formula_unit": 0.4, "magnetisation_T": 0.02, "spin_polarisation_at_fermi_level_percent": 18, "with_spin_orbit": {"net_spin_moment_μB_per_formula_unit": 0.34}, "without_it_on_the_same_k_points": {"net_spin_moment_μB_per_formula_unit": 0.39}, "list_of_orders": [{"order": "parallel spins", "energy_meV_per_magnetic_atom": -7.9}, {"order": "no moments", "energy_meV_per_magnetic_atom": 0}]}, "structure": {"cell": {"a": 7.95, "c": 14.613}, "sites": [["Ca", "4c", 0, 0, 0], ["Ca", "16l", 0.1692, 0.6692, 0.1392], ["Au", "8h", 0.373, 0.873, 0], ["Sb", "4a", 0, 0, 0.25]], "relaxed_in": "r²SCAN", "starting_structure": "a calculated one, made by putting other elements into a structure from the Materials Project or the Crystallography Open Database and relaxing it with the learned potential PET-OMat"}, "ground_state": {"method": "r²SCAN", "program": "dft", "energy_above_hull_meV_per_atom": 27}, "notes_on_the_results": {"notes": ["By their coarse meshes of k-points, the list's energies can be several meV off.", "The moment lies between the atoms. DFT often gives a metal weak moments that the real one lacks, so this one's may not be real.", "This is the lowest state found from eight collinear starts. The list's distances and energies, per magnetic atom, are from rougher runs with fewer k-points, on the structure relaxed from parallel spins. With the two compared states relaxed and with the full k-points, the best other state lies 8.1 meV per magnetic atom higher. Most of the moment lies outside the spheres of the atoms that count as magnetic, so these energies aren't couplings between those atoms' spins. The atoms that count as magnetic here are 4/5 of the Ca."]}}